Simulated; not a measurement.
{"formula": "Rb3SrPb2F9", "space_group": "P-3m1", "property": "Bader charges", "method": {"name": "r²SCAN, with Bader's analysis of the density", "program": "our DFT code", "known_error": "In our tests on over 100 crystals, our DFT code's and VASP's mean charges of an element differed by 0.01 e in the median, and by about 0.3 e at most, in perchlorates, where our DFT code's match a calculation with all the electrons."}, "notes": ["A Bader charge is not an oxidation state: in a salt it's usually smaller, and in an alloy it also counts how the atoms share the space.", "Our own script averages the atoms' charges, and gives any maximum of the density on a bond between two like atoms of a non-metal or metalloid to those atoms.", "The values leave out spin–orbit coupling.", "The remaining notes are on the crystal's structure and ground state.", "Without spin–orbit coupling, the gap in r²SCAN of a halide of Tl or Pb is typically about 10% too narrow.", "With spin–orbit coupling a gap in r²SCAN is usually too narrow, so it needn't be nearer the real one than the gap without."], "structure": {"cell": {"a": 6.728, "c": 8.38}, "sites": [["Rb", "1a", 0, 0, 0], ["Rb", "2d", "1/3", "2/3", 0.2743], ["Sr", "1b", 0, 0, 0.5], ["Pb", "2d", "1/3", "2/3", 0.8219], ["F", "3e", 0.5, 0, 0], ["F", "6i", 0.1576, 0.8424, 0.6793]], "relaxed_in": "r²SCAN", "starting_structure": "a calculated one from the Alexandria database"}, "values": {"mean_charges_e": {"Rb": 0.92, "Sr": 1.7, "Pb": 1.57, "F": -0.84}, "mean_basin_volumes_Å3": {"Rb": 30.0, "Sr": 17.0, "Pb": 21.3, "F": 19.2}}, "ground_state": {"method": "r²SCAN", "program": "our DFT code", "energy_above_hull_meV_per_atom": 73, "magnetic_order": "none"}, "run_times": {"this_property": ["Our DFT code, r²SCAN single point with Bader charges (15 atoms, 144 k-points): 26 s on 4 vCPUs (Intel Xeon)."]}}